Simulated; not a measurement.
{"formula": "Eu2BiFeO7", "space_group": "Imma", "property": "orbital make-up of the electronic states", "method": {"name": "r²SCAN+U (U = 2.5 eV on Fe), with Löwdin's projections of the states", "program": "our DFT code", "known_error": "In our tests on eleven compounds of Cr to Ni, VASP's U, which acts on other orbitals than our DFT code's, gave the d states 1 to 9 points more of the valence edge, in one made the lowest empty state another band's, and moved the d states' centre up by up to 0.4 eV and the anion's p down by up to 0.6 in the five where those were compared, while another choice of orbitals often changes a share by 10 to 60% of itself."}, "notes": ["Our DFT code projects the states on free atoms' orbitals, made orthogonal by Löwdin's method, and our own script averages over energy, so counts and shares are approximate.", "A shell's centre is the mean energy of the middle 80% of its filled states, over all its element's atoms, and its marks are the means around their 10% and 90% points. Its count includes its share of the bonds, so a formally empty shell has one too.", "What a shell has below the lowest energy that is counted, as in the 2s bands of N, O and F, is left out, so its count can be short.", "Energies are from the Fermi level, and states are counted down to −12 eV, or −17 for Bi 6s. A shell may have gaps between its marks, so its centre is a mean and needn't be a level. Weight in a distant band can pull a mark far out, and the centre too.", "The U lowers the filled states of the shell that it acts on and raises the empty ones, so these figures depend on its size.", "Densities of states are of both spins, and are converged to about 5%, except beside narrow peaks and in dips. Those at the Fermi level are averaged over about 0.1 eV, so beside a steep edge they take in its tail.", "The rest of the states lies in shells that aren't named, such as most elements' outer s, or in no orbital, as between the atoms. Most metals' empty p shells aren't projected on, so their neighbours' counts and shares take in part of that weight.", "The d shell of Eu is wide enough to take in part of the neighbours' states, so its weight in the filled states and at the Fermi level can be too high.", "These states are calculated without spin–orbit coupling, which would split Bi 6p and Eu 4f.", "The remaining notes are on the crystal's structure and ground state.", "r²SCAN can make the volume of a compound of divalent Eu 5% too small. It also binds trivalent Eu too weakly, by about 0.6 eV for each Eu atom beyond its usual error, in our test against measurement.", "r²SCAN+U can choose the wrong magnetic order, or give one to a crystal that really has none."], "caution": "The crystal's structure or ground state is in some doubt; see the notes after the results.", "values": {"filled_shells": {"Eu 5d": {"electrons_per_atom": 1.0, "centre_eV": -3.66, "lower_mark_eV": -5.4, "upper_mark_eV": -2.0}, "Eu 4f": {"electrons_per_atom": 6.3, "centre_eV": -1.3, "lower_mark_eV": -2.1, "upper_mark_eV": -0.8}, "Bi 6s": {"electrons_per_atom": 1.0, "centre_eV": -10.03, "lower_mark_eV": -10.7, "upper_mark_eV": -6.6}, "Bi 6p": {"electrons_per_atom": 1.1, "centre_eV": -5.39, "lower_mark_eV": -6.8, "upper_mark_eV": -3.4}, "Fe 3d": {"electrons_per_atom": 5.6, "centre_eV": -6.38, "lower_mark_eV": -7.4, "upper_mark_eV": -2.7}, "O 2p": {"electrons_per_atom": 4.9, "centre_eV": -3.27, "lower_mark_eV": -5.7, "upper_mark_eV": -1.6}}, "states_at_the_fermi_level_per_eV_per_atom": 0.34, "mean_states_per_eV_per_atom_in_ranges_from_the_fermi_level": {"−1.5 to 0 eV": 0.64, "−0.3 to 0 eV": 0.11, "0 to 0.3 eV": 0.6, "0 to 1.5 eV": 0.17}, "shares_at_the_fermi_level_percent": {"Eu 4f": 76, "O 2p": 18, "Fe 3d": 3, "Eu 5d": 1, "the rest": 2}, "states_at_the_fermi_level_per_eV_per_atom_of_its_element": {"Eu 5d": 0.012, "Eu 4f": 1.41, "Bi 6s": 0.002, "Bi 6p": 0.017, "Fe 3d": 0.095, "O 2p": 0.097}}, "structure": {"cell": {"a": 7.367, "b": 7.516, "c": 10.51}, "sites": [["Eu", "4a", 0, 0, 0], ["Eu", "4c", 0.25, 0.25, 0.25], ["Bi", "4b", 0, 0, 0.5], ["Fe", "4d", 0.25, 0.25, 0.75], ["O", "4e", 0, 0.25, 0.1237], ["O", "4e", 0, 0.25, 0.4076], ["O", "4e", 0, 0.25, 0.8233], ["O", "16j", 0.2133, 0.0449, 0.6263]], "relaxed_in": "r²SCAN+U (U = 2.5 eV on Fe)", "starting_structure": "a guess, made by putting other elements into another crystal's structure, and relaxing or resizing it with learned potentials"}, "ground_state": {"method": "r²SCAN+U", "program": "our DFT code", "energy_above_hull_meV_per_atom": 1, "magnetic_order": "ferromagnetic", "kind_of_order_is_decided_in_this_method": false}, "notes_on_the_results": {"notes": ["Within 1.5 eV of the Fermi level the density of states, per eV and atom and averaged over about 0.1 eV, is highest (1.84) at −0.95 eV. It stays above half of that from −1.08 to −0.83 eV. Unaveraged, it is under 0.002, as in a gap or a very light band, from about +0.32 to +0.62 eV.", "The remaining notes are on the crystal's structure and ground state.", "Its Eu has a moment of about 6 μB, which marks it as trivalent, or nearly so. The real trivalent ion has no moment in its ground state, since its orbital moment, which is left out here, cancels its spin. r²SCAN+U also puts its one empty majority-spin 4f level at or just above the Fermi level, which closes any real gap or makes it far too narrow.", "The magnetic order is undecided, since the lowest states are too close to rank with confidence.", "The electrons with a U may settle in several states, and this is the lowest that a search found in this cell.", "r²SCAN puts europium's filled 4f states too high, which often closes a gap, and then makes its magnetic order unreliable. In that functional the crystal's electrons nearly fill whole bands, so the real one may well be a semiconductor."]}, "run_times": {"this_property": ["Our DFT code, r²SCAN+U single point with density of states, 2 runs (22 atoms, 13×13×13 k-mesh for the density of states, spin-polarised): 13 min (7×7×7 k-mesh) and 17 min (10×10×10 k-mesh) on 16 vCPUs (Intel Xeon)."]}}